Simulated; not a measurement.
{"formula": "TiIr6Al5", "space_group": "Immm", "property": "Mössbauer parameters", "of": {"nucleus": "193Ir"}, "method": {"name": "r²SCAN", "program": "dft", "known_error": "These runs use's own PAW data, which differ from the ground state's."}, "notes": ["Spin–orbit coupling is left out, which can move the gradients at and beside Ir. In our tests it moved some heavy elements' by next to nothing, and Bi's in Bi₂Se₃ by over half."], "values": {"sites": {"Ir1": {"isomer_shift_mm_per_s": -0.03, "quadrupole_splitting_mm_per_s": 1.4, "Vzz_1e21_V_per_m2": 9.07, "asymmetry": 0.12, "Vzz_axis": "along b"}, "Ir2": {"isomer_shift_mm_per_s": -0.26, "quadrupole_splitting_mm_per_s": 1.78, "Vzz_1e21_V_per_m2": 11.5, "asymmetry": 0.02, "Vzz_axis": "at 48° to its shortest bond (to Al)"}}, "mean_isomer_shift_mm_per_s": -0.19}, "structure": {"cell": {"a": 4.172, "b": 6.302, "c": 12.517}, "sites": [["Ti", "2a", 0, 0, 0], ["Ir", "4h", 0, 0.2458, 0.5], ["Ir", "8l", 0, 0.252, 0.167], ["Al", "2d", 0.5, 0, 0.5], ["Al", "4i", 0, 0, 0.3326], ["Al", "4j", 0.5, 0, 0.1664]], "relaxed_in": "r²SCAN", "starting_structure": "a calculated one from the Alexandria database"}, "ground_state": {"method": "r²SCAN", "program": "dft", "energy_above_hull_meV_per_atom": 21, "magnetic_order": "none"}, "notes_on_the_results": {"notes": ["The parameters are for atoms at rest. Velocities are for the γ ray of 73 keV. The splitting has the sign of eQVzz, for the ground level's tabulated quadrupole moment Q of +751 mb (Stone, IAEA, INDC(NDS)-0833, 2021). A site's number counts its element's sites in the structure's order.", "By Löwdin's projections in the DFT code, Ir1's d orbitals hold 8.13 electrons, and dxy + dx²−y² − (dxz + dyz)/2 − dz² is −0.08, with z along the axis of Vzz; Ir2's d orbitals hold 8.17 electrons, and dxy + dx²−y² − (dxz + dyz)/2 − dz² is −0.06, with z along the axis of Vzz. These counts move charge from anions to cations, so they compare only between sites with like neighbours, and to about 0.03 electron. A positive imbalance makes Vzz more positive, but uneven p orbitals, which aren't counted, often outweigh it.", "The isomer shift is against Ir metal, from the density at the nucleus by a straight line that is fitted to the measured shifts of 7 sites. So few sites make the known error itself unsure, and five of them are complex ions, which we calculated in salts of our own choice."]}, "run_times": {"this_property": ["r²SCAN single point with electric field gradients (12 atoms, 1,125 k-points): 98 s on 4 vCPUs (Intel Xeon).", "r²SCAN single point with electric field gradients on a coarser k-mesh as a check (12 atoms, 540 k-points): 32 s on 4 vCPUs (Intel Xeon).", "r²SCAN single point (12 atoms, 540 k-points): 26 s on 4 vCPUs (AMD EPYC).", "Together these used 10 vCPU-minutes."]}}